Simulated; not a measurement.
{"formula": "Cu3GeF8", "space_group": "C222", "property": "lattice thermal conductivity", "of": {"temperature_K": 300}, "method": {"name": "harmonic phonons by finite displacements in r²SCAN", "program": "Our DFT code for the forces and phonopy 4.13 for the interpolation, with our own scripts for the force constants and sums", "known_error": "In our tests of r²SCAN, 11 of 136 crystals with a measured structure had an imaginary mode, and in 7 crystals whose lowest mode was at 20i to 73i cm⁻¹, VASP's lay within 9 cm⁻¹ of it."}, "notes": ["The electrons are smeared by 0.15 eV, which weakens any anomaly that comes from the Fermi surface.", "The k-points can move a metal's low modes far: in our tests a denser mesh raised one by half in one metal, and made a large imaginary one real in another.", "The spectrum is that of this magnetic state, and weak moments that the real metal lacks could hide an instability.", "The remaining notes are on the crystal's structure and ground state.", "Without a U, r²SCAN can turn an insulating oxide or halide with moments into a metal.", "r²SCAN can give a metal moments that are too large, or that the real one lacks, and can choose the wrong order."], "caution": "Some of these results are doubtful; see the notes after them.", "values": {"conductivity_W_per_m_K": null}, "structure": {"cell": {"a": 5.281, "b": 9.761, "c": 6.268}, "sites": [["Cu", "2a", 0, 0, 0], ["Cu", "4k", 0.25, 0.25, 0.7691], ["Ge", "2d", 0, 0, 0.5], ["F", "4g", 0, 0.1984, 0], ["F", "4h", 0, 0.1886, 0.5], ["F", "8l", 0.2382, 0.0075, 0.7035]], "relaxed_in": "r²SCAN", "starting_structure": "a calculated one from the Alexandria database"}, "ground_state": {"method": "r²SCAN", "program": "our DFT code", "energy_above_hull_meV_per_atom": 126, "magnetic_order": "ferromagnetic", "kind_of_order_is_decided_in_this_method": false}, "notes_on_the_results": {"notes": ["No conductivity was calculated, since the Boltzmann equation needs every phonon to be real.", "The imaginary modes weren't calculated again with more k-points, although too few can make one where the bands are steep.", "There are imaginary modes at 5 of the 6 wavevectors that were calculated. The lowest calculated mode is 67i cm⁻¹ at Γ. It has 72% of its kinetic energy on F and 18% on Cu. F moves furthest. So in r²SCAN the crystal would distort at 0 K, but that functional can invent such a mode in a magnetic metal. In our test it gave a stable ferromagnet (hcp Co) a mode of about 250i cm⁻¹ in two codes, where PBEsol has a real one at 266 cm⁻¹.", "The remaining notes are on the crystal's structure and ground state.", "The magnetic order is undecided, since the lowest states are too close to rank with confidence."]}, "run_times": {"this_property": ["Our DFT code, r²SCAN single point, 92 runs (spin-polarised): from 21 s (12 atoms, 384 k-points) to 2.3 min (24 atoms, 192 k-points) on 16 vCPUs (AMD EPYC), summing to 1.9 h.", "phonopy, phonon spectrum and thermal properties from given force constants (12 atoms): 1 s on 4 vCPUs (AMD EPYC).", "phonopy, phonon density of states from given force constants (12 atoms): 1 s on 4 vCPUs (AMD EPYC).", "Together these used 31 vCPU-hours."]}}